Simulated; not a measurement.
{"formula": "LaNi2Al5", "space_group": "Immm", "property": "plasma frequency and Fermi velocity", "method": {"name": "r²SCAN", "program": "The DFT code and BoltzTraP2 26.3.1", "known_error": "In our tests on 28 metals, its plasma frequencies missed the measured ones by 13% in the median and were mostly too high, most of all in the magnets Fe and FeSn, at 1.7 and 2.6 times the measured."}, "notes": ["BoltzTraP2 interpolated the bands from 244 irreducible k-points. The sums over the Fermi surface are at 300 K, without spin–orbit coupling. The plasma frequency is Drude's, unscreened. All electrons are taken to have one mean free path λ, which isn't calculated. Correlations that make electrons heavier are left out."], "values": {"plasma_frequency_eV": 4.84, "rms_fermi_velocity_1e5_m_per_s": 6.99, "resistivity_times_mean_free_path_1e-16_ohm_m2": 15.5, "lowest_plasma_frequency_eV": 4.34, "highest_plasma_frequency_eV": 5.3, "resistivity_times_mean_free_path_along_best_axis_1e-16_ohm_m2": 12.7, "resistivity_times_mean_free_path_along_worst_axis_1e-16_ohm_m2": 18.8}, "structure": {"cell": {"a": 4.012, "b": 7.001, "c": 9.684}, "sites": [["La", "2a", 0, 0, 0], ["Ni", "4j", 0.5, 0, 0.2654], ["Al", "2d", 0.5, 0, 0.5], ["Al", "8l", 0, 0.189, 0.3388]], "relaxed_in": "r²SCAN", "starting_structure": "a calculated one from the Materials Project"}, "ground_state": {"method": "r²SCAN", "program": "dft", "energy_above_hull_meV_per_atom": 0, "magnetic_order": "none"}, "notes_on_the_results": {"notes": ["The plasma frequency is 5.30 eV along a, 4.84 along c and 4.34 along b, with a root mean square of 4.84.", "The resistivity times λ is 12.7 × 10⁻¹⁶ Ω m² along a, 16.2 along c and 18.8 along b, with a harmonic mean of 15.5."]}, "run_times": {"this_property": ["r²SCAN single point with band energies (8 atoms, 320 k-points, bands at 98 k-points): 9 s on 4 vCPUs (AMD EPYC).", "r²SCAN single point with band energies, 2 runs (8 atoms, 320 k-points): 4 s (bands at 244 k-points) and 6 s (bands at 320 k-points) on 16 vCPUs (AMD EPYC).", "BoltzTraP2, band interpolation and Boltzmann transport, 2 runs (8 atoms, 5 bands): 7 s (98 irreducible k-points) and 7 s (244 irreducible k-points) on 4 vCPUs (Intel Xeon).", "Together these used 4.2 vCPU-minutes."]}}